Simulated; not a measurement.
{"material": "amorphous SiO₂/largely crystalline HfO₂ with an oxide layer of 75% Al and 25% V", "family": "dipole layers between amorphous silica and largely crystalline hafnia", "design": {"dopant": "V", "codopant": "Al", "share": 75}, "added_cations_1e14_per_cm2": {"Al": 5.44, "V": 1.81}, "method": "Learned potentials made this structure. NEP89 quenched the two films, and PET-MAD relaxed them, and then, with every mass set to 25 u, melted the middle of the stack at 5000 K, held it at 3200 K for 4.5 ps, cooled it to 1400 K in 9 ps and then to 100 K, and relaxed it. r²SCAN at 500 eV (PAW, Γ point, dipole correction) then relaxed it for up to 12 steps, towards 0.12 eV/Å. Atoms tagged 0 stayed where the potentials put them, and those tagged 2 moved as one body. The undoped stacks' and crystalline oxides' values were calculated beforehand in the DFT code, with the same PAW files. A threshold shift is the vacuum step of a blank, which is the same stack with a layer of HfO₂, less this stack's.", "check_against_measurements": "This method missed its check: for six elements, differences between mean shifts were 0.32 V off, where 0.25 was allowed and predicting no change gives 0.44. That supports a large change's direction, and not its size. The other quantities are unchecked. Measured with Al alone, in other stacks: +40 mV for each 10¹⁴/cm² (Suarez-Segovia et al., IEEE Electron Device Letters), and +0.12 V for 0.56 nm of its oxide (Zheng et al., IEEE Transactions on Electron Devices, 2022). No measured shift was compared for V.", "limits": "There is no silicon channel, gate metal or fixed charge, and the layer was put at the interface by hand. The potentials have no explicit long-range electrostatics. PET-MAD's energies favour large dipoles more than r²SCAN's do, so it probably exaggerates differences between layers. The slab's free faces can set its gap. The melt's height is fixed by an assumed volume for each oxide, which the added thickness mostly repeats.", "note": "This is one small glass. Its step scatters from glass to glass by 0.6 to 1.2 V, depending on the layer, so only the mean of many is a prediction. A state's shares are as the DFT code divides it among the atoms, and another division would give other shares.", "zero_of_the_shifts": "The blank only adds HfO₂ to HfO₂, which should shift nothing, yet its vacuum step lies 0.26 ± 0.05 V from that of the stack with no layer, for an unknown cause. So the zero of these shifts is unsure by about that much, and those from the blank were mostly more negative than the measured ones.", "threshold_shift_of_all_cells_V": {"mean": 0.284, "standard_error": 0.077, "cells": 127, "mean_from_the_stack_with_no_layer": 0.555}, "r2SCAN": {"vacuum_step_hafnia_less_silica_eV": 0.454, "slab_gap_eV": 0.637, "highest_filled_state_shares": {"O": 0.91, "Si": 0.0, "Hf": 0.09, "Al": 0.0, "V": 0.0}, "lowest_empty_state_shares": {"O": 0.24, "Si": 0.02, "Hf": 0.0, "Al": 0.0, "V": 0.74}, "threshold_shift_V": -1.849, "largest_force_left_eV_per_angstrom": 0.36, "dopants": {"Al": {"effective_coordination_number": 4.24, "oxygen_bond_angstrom": 1.797, "share_of_its_oxygens_on_Si": 0.38, "share_of_its_oxygens_on_Hf": 0.67}, "V": {"effective_coordination_number": 3.65, "oxygen_bond_angstrom": 1.711, "share_of_its_oxygens_on_Si": 0.38, "share_of_its_oxygens_on_Hf": 0.38}}, "Si_O_Si_bridges": 41, "oxygens_on_one_Si": 14, "O_O_bonds": 0}, "structure_from_the_learned_potentials": {"cell_angstrom": [10.5, 10.5, 29.0], "elements": "O O Si O Si O O O O O Si Si O O O O O O O Si O O Si O O O O O Si O O O O Si O Si O Si O O Si O O O Si O O O Si O Si Si Si Si Si O O O O O O O O O Si Si Si Si O Si O Si O O O Hf O O O O O O O Hf Hf O O O O O Hf Hf O O O O O O Hf Hf O O Hf O Hf O O Hf Hf O Hf Hf O O Hf O Hf O O Hf O O O O O O Hf O Hf O O Hf O O O Hf O Hf Hf O O Hf Hf O Al Al O Al O O O Al O O O O V O Al O O O O V Al O", "tags": "1110110010000111110001001100101010111010100110110100000000110000011111112122121211122221112122111121111112211221122212222121222211221112112221121111111111111111111111", "positions_angstrom": [[3.551, 2.6, 16.128], [10.252, 1.295, 9.101], [1.218, 0.666, 9.391], [2.556, 7.418, 8.826], [0.099, 2.362, 14.354], [5.972, 1.968, 11.738], [2.048, 0.667, 7.999], [3.734, 3.728, 6.066], [1.271, 9.623, 9.936], [0.396, 8.59, 7.782], [4.088, 7.032, 8.476], [5.14, 9.681, 6.947], [4.251, 5.845, 7.388], [1.834, 1.539, 10.59], [3.058, 6.089, 11.904], [7.17, 4.054, 12.607], [0.341, 7.125, 10.1], [9.556, 5.041, 11.839], [7.866, 5.01, 7.677], [4.957, 4.532, 6.75], [5.914, 10.472, 8.148], [8.06, 0.116, 9.621], [1.022, 4.642, 8.639], [4.654, 8.32, 7.686], [3.441, 1.33, 12.643], [6.583, 8.718, 10.3], [7.579, 8.41, 7.977], [7.849, 2.363, 8.416], [8.806, 3.629, 12.168], [9.134, 9.117, 5.905], [7.568, 0.81, 15.379], [1.551, 3.405, 7.728], [6.927, 4.098, 10.098], [1.189, 8.236, 9.13], [5.029, 8.444, 17.01], [9.748, 5.947, 10.448], [2.146, 3.608, 12.071], [7.139, 3.821, 8.496], [6.484, 10.115, 18.097], [9.204, 5.132, 5.534], [0.572, 4.383, 16.493], [6.347, 9.361, 5.871], [3.873, 10.435, 6.274], [10.149, 4.647, 9.508], [7.389, 7.667, 11.232], [7.524, 7.031, 5.79], [2.288, 4.797, 9.708], [2.82, 7.098, 15.173], [2.306, 0.413, 6.416], [0.917, 1.62, 13.181], [7.704, 5.474, 6.128], [7.001, 9.549, 8.972], [0.225, 5.644, 5.921], [2.143, 3.384, 6.186], [7.676, 8.526, 6.352], [5.615, 3.677, 7.967], [6.231, 4.824, 5.722], [2.024, 1.841, 5.682], [4.818, 6.629, 9.826], [8.814, 2.461, 11.005], [0.423, 7.21, 5.465], [0.58, 5.734, 7.515], [1.295, 9.807, 5.75], [1.266, 4.502, 5.357], [0.193, 8.676, 6.19], [2.998, 4.62, 11.17], [6.067, 3.522, 11.347], [8.735, 1.586, 9.574], [8.307, 6.698, 10.31], [4.895, 1.966, 15.637], [7.576, 3.074, 18.527], [2.102, 1.973, 12.126], [9.14, 6.822, 21.809], [5.68, 6.594, 18.781], [7.391, 9.574, 23.582], [5.643, 8.286, 23.202], [8.929, 0.813, 17.851], [2.145, 4.302, 21.619], [5.068, 3.565, 18.66], [3.894, 1.892, 23.641], [2.704, 2.549, 18.705], [0.106, 5.424, 19.656], [1.937, 4.531, 17.403], [9.147, 3.043, 23.207], [0.392, 0.458, 22.108], [5.648, 4.294, 21.622], [0.396, 1.892, 23.636], [5.844, 1.68, 16.927], [0.686, 0.335, 20.006], [7.833, 5.47, 19.781], [9.141, 8.286, 23.201], [10.31, 10.139, 16.83], [3.888, 9.576, 23.577], [7.392, 7.134, 23.629], [1.614, 0.012, 17.321], [7.248, 4.006, 16.045], [8.506, 6.476, 17.502], [3.525, 8.938, 19.366], [7.392, 5.703, 22.102], [6.439, 4.924, 18.085], [4.273, 0.802, 19.863], [0.041, 8.359, 15.761], [4.625, 6.924, 15.748], [8.28, 6.488, 14.727], [5.497, 8.488, 19.068], [3.89, 7.136, 23.628], [3.892, 4.331, 23.574], [9.155, 7.276, 19.492], [5.864, 1.631, 19.063], [0.388, 9.577, 23.573], [3.891, 5.705, 22.102], [6.333, 9.852, 15.96], [0.313, 2.895, 20.013], [7.396, 1.89, 23.643], [3.893, 0.458, 22.114], [0.394, 4.333, 23.57], [2.315, 0.531, 19.101], [5.646, 9.544, 21.624], [2.143, 6.824, 21.804], [5.647, 3.04, 23.209], [2.145, 1.572, 21.82], [6.126, 6.832, 12.024], [5.642, 6.818, 21.812], [7.508, 8.449, 19.73], [2.14, 9.548, 21.619], [9.145, 4.297, 21.619], [2.145, 3.044, 23.205], [5.646, 1.569, 21.827], [9.223, 3.854, 19.538], [9.29, 3.042, 13.596], [9.143, 1.572, 21.823], [7.394, 0.455, 22.116], [1.723, 7.422, 17.772], [3.98, 8.622, 11.63], [5.82, 5.863, 14.355], [2.141, 8.288, 23.198], [0.184, 5.894, 16.014], [1.806, 4.097, 19.574], [0.392, 5.707, 22.097], [7.397, 4.33, 23.577], [9.136, 9.547, 21.622], [2.16, 7.506, 19.62], [8.255, 2.228, 16.588], [0.393, 7.137, 23.624], [6.922, 7.248, 13.74], [8.162, 10.047, 18.989], [5.452, 2.864, 14.32], [5.042, 1.47, 13.138], [5.86, 8.353, 14.611], [9.86, 3.671, 17.339], [0.877, 3.551, 15.124], [3.632, 3.753, 17.444], [8.035, 8.134, 12.607], [4.693, 5.158, 16.768], [4.938, 0.554, 14.757], [3.137, 5.712, 19.826], [4.415, 7.124, 11.468], [9.502, 8.979, 18.309], [1.385, 7.21, 16.12], [4.577, 4.142, 11.228], [0.35, 7.85, 20.274], [7.403, 0.784, 20.05], [10.06, 1.387, 15.535], [8.987, 7.265, 16.046], [6.528, 4.288, 14.47], [8.049, 8.698, 16.08]]}, "structure_after_r2SCAN": {"cell_angstrom": [10.5, 10.5, 29.0], "elements": "O O Si O Si O O O O O Si Si O O O O O O O Si O O Si O O O O O Si O O O O Si O Si O Si O O Si O O O Si O O O Si O Si Si Si Si Si O O O O O O O O O Si Si Si Si O Si O Si O O O Hf O O O O O O O Hf Hf O O O O O Hf Hf O O O O O O Hf Hf O O Hf O Hf O O Hf Hf O Hf Hf O O Hf O Hf O O Hf O O O O O O Hf O Hf O O Hf O O O Hf O Hf Hf O O Hf Hf O Al Al O Al O O O Al O O O O V O Al O O O O V Al O", "tags": "1110110010000111110001001100101010111010100110110100000000110000011111112122121211122221112122111121111112211221122212222121222211221112112221121111111111111111111111", "positions_angstrom": [[3.467, 2.309, 15.795], [10.213, 1.238, 9.034], [1.187, 0.657, 9.353], [2.556, 7.418, 8.826], [0.248, 2.282, 14.141], [6.025, 1.941, 11.497], [2.048, 0.667, 7.999], [3.734, 3.728, 6.066], [1.262, 9.629, 9.931], [0.396, 8.59, 7.782], [4.088, 7.032, 8.476], [5.14, 9.681, 6.947], [4.251, 5.845, 7.388], [1.842, 1.627, 10.426], [3.051, 6.088, 11.866], [7.175, 3.97, 12.569], [0.344, 7.117, 10.084], [9.509, 5.051, 11.801], [7.866, 5.01, 7.677], [4.957, 4.532, 6.75], [5.914, 10.472, 8.148], [8.04, 0.109, 9.644], [1.022, 4.642, 8.639], [4.654, 8.32, 7.686], [3.528, 1.265, 12.372], [6.558, 8.689, 10.263], [7.579, 8.41, 7.977], [7.849, 2.363, 8.416], [8.802, 3.614, 12.145], [9.134, 9.117, 5.905], [7.658, 0.916, 15.088], [1.551, 3.405, 7.728], [6.962, 4.158, 10.07], [1.189, 8.236, 9.13], [5.023, 8.734, 16.722], [9.738, 5.94, 10.414], [2.21, 3.576, 12.027], [7.139, 3.821, 8.496], [6.8, 10.002, 17.803], [9.204, 5.132, 5.534], [0.789, 4.338, 16.175], [6.347, 9.361, 5.871], [3.873, 10.435, 6.274], [10.153, 4.628, 9.494], [7.412, 7.624, 11.138], [7.524, 7.031, 5.79], [2.299, 4.806, 9.688], [3.198, 7.036, 14.835], [2.306, 0.413, 6.416], [0.98, 1.499, 12.95], [7.704, 5.474, 6.128], [7.001, 9.549, 8.972], [0.225, 5.644, 5.921], [2.143, 3.384, 6.186], [7.676, 8.526, 6.352], [5.615, 3.677, 7.967], [6.231, 4.824, 5.722], [2.024, 1.841, 5.682], [4.8, 6.636, 9.838], [8.841, 2.461, 10.962], [0.423, 7.21, 5.465], [0.58, 5.734, 7.515], [1.295, 9.807, 5.75], [1.266, 4.502, 5.357], [0.193, 8.676, 6.19], [3.032, 4.619, 11.143], [6.106, 3.528, 11.292], [8.725, 1.573, 9.567], [8.31, 6.679, 10.17], [4.828, 1.677, 15.355], [7.741, 2.889, 18.207], [2.179, 1.944, 11.967], [9.338, 6.629, 21.468], [5.924, 6.613, 17.752], [7.588, 9.382, 23.242], [5.841, 8.093, 22.862], [9.131, 0.719, 17.545], [2.343, 4.109, 21.278], [5.2, 3.328, 18.347], [4.092, 1.699, 23.3], [2.869, 2.32, 18.415], [0.321, 5.252, 19.371], [2.116, 4.345, 17.136], [9.345, 2.85, 22.866], [0.59, 0.265, 21.768], [5.846, 4.101, 21.281], [0.594, 1.699, 23.295], [5.692, 1.324, 16.671], [0.83, 0.175, 19.662], [7.948, 5.334, 19.387], [9.339, 8.094, 22.86], [10.543, 10.03, 16.587], [4.086, 9.383, 23.236], [7.59, 6.941, 23.288], [1.875, -0.187, 17.046], [7.346, 3.885, 15.89], [8.955, 6.48, 17.208], [3.802, 8.647, 19.184], [7.59, 5.51, 21.762], [6.534, 4.657, 17.733], [4.482, 0.548, 19.537], [0.399, 8.311, 15.472], [4.885, 6.901, 15.757], [8.551, 6.444, 14.524], [5.721, 8.413, 18.651], [4.087, 6.943, 23.288], [4.09, 4.138, 23.234], [9.367, 7.163, 19.206], [6.043, 1.429, 18.774], [0.586, 9.384, 23.232], [4.089, 5.512, 21.762], [6.558, 9.848, 15.715], [0.463, 2.717, 19.604], [7.594, 1.697, 23.303], [4.091, 0.265, 21.774], [0.592, 4.14, 23.229], [2.502, 0.317, 18.836], [5.844, 9.352, 21.283], [2.341, 6.631, 21.464], [5.845, 2.847, 22.868], [2.343, 1.379, 21.48], [6.21, 6.755, 11.945], [5.84, 6.625, 21.472], [7.69, 8.287, 19.379], [2.338, 9.355, 21.278], [9.342, 4.104, 21.278], [2.343, 2.851, 22.864], [5.843, 1.376, 21.487], [9.394, 3.725, 19.216], [9.388, 2.988, 13.511], [9.341, 1.38, 21.482], [7.592, 0.262, 21.775], [2.242, 7.194, 17.379], [4.055, 8.578, 11.673], [5.991, 5.832, 14.265], [2.339, 8.095, 22.857], [0.517, 5.851, 15.658], [1.994, 3.885, 19.268], [0.589, 5.514, 21.756], [7.595, 4.138, 23.236], [9.334, 9.354, 21.282], [2.429, 7.249, 19.282], [8.546, 2.167, 16.31], [0.591, 6.944, 23.284], [7.127, 7.131, 13.649], [8.423, 9.928, 18.711], [5.416, 2.715, 14.135], [5.135, 1.358, 12.878], [6.12, 8.231, 14.549], [10.026, 3.671, 16.984], [1.078, 3.471, 14.824], [3.75, 3.471, 17.098], [8.137, 8.088, 12.464], [4.853, 4.762, 16.333], [5.055, 0.35, 14.384], [3.433, 5.482, 19.513], [4.466, 7.074, 11.519], [9.763, 8.892, 18.06], [1.743, 7.143, 15.752], [4.619, 4.172, 11.199], [0.615, 7.675, 19.873], [7.625, 0.643, 19.744], [10.275, 1.28, 15.311], [9.32, 7.28, 15.764], [6.34, 4.175, 14.494], [8.413, 8.763, 15.787]]}, "run_times": ["melt and quench of 2 cells with the learned potential PET-MAD, 64 runs (166 atoms): 2,394 to 5,449 s each on 4 vCPUs (AMD EPYC, Intel Xeon).", "r²SCAN relaxation, 128 runs (166 atoms): 111 to 646 s each on 16 vCPUs (AMD EPYC, Intel Xeon).", "HSE06 single point, 4 runs (166 atoms): 408 to 1,117 s each on 16 vCPUs (AMD EPYC, Intel Xeon)."]}